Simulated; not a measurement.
{"formula": "AgGaSe2", "space_group": "I-42d", "property": "the electronic and static permittivities, Born charges and optical vibrations at Γ", "method": {"name": "the dielectric response, starting from the crystal as relaxed in PBE0", "program": "our DFT code", "as_run": ["Our DFT code calculated the response to a field and the vibrations at Γ by perturbation theory in PBE0, for the relaxed crystal. The force constants come from a coarser k-mesh than usual, and are corrected by the change that r²SCAN shows between the two."], "in_general": "Perturbation theory gives the electronic permittivity and, except in most magnets, the Born charges. Where it can't take the ground state's functional, another stands in. Harmonic vibrations give the ions' part. Against measurements, r²SCAN's electronic permittivity was typically 5% off (HSE06's 2%), at worst 31% high or 66% low, and the top frequency 3%. Across 120 crystals, r²SCAN's static permittivity was typically 4% off below 20, and 21% above. Our DFT code gives the electrons' response and force constants. A repeat uses VASP. Our own scripts take slopes where runs give only forces or Berry phases, impose symmetry and sum rules, find the modes, and apply Gonze and Lee's formulas."}, "notes": ["Our DFT code calculated the response to a field and the vibrations at Γ by perturbation theory in PBE0, for the relaxed crystal. The force constants come from a coarser k-mesh than usual, and are corrected by the change that r²SCAN shows between the two."], "caution": "Some of these results are doubtful; see the notes after them.", "values": {"electronic_permittivity": null, "static_permittivity": null, "refractive_index": null, "birefringence": null, "lowest_optical_vibration_at_Γ_in_cm⁻¹": null, "highest_vibration_at_Γ_without_the_longitudinal_shift_in_cm⁻¹": null, "highest_vibration_at_Γ_with_the_longitudinal_shift_in_cm⁻¹": null}, "structure": {"cell": {"a": 6.026, "c": 11.046}, "sites": [["Ag", "4a", 0, 0, 0], ["Ga", "4b", 0, 0, 0.5], ["Se", "8d", 0.2839, 0.25, 0.125]], "relaxed_in": "PBE0", "starting_structure": "a measured one from the Crystallography Open Database"}, "notes_on_the_results": {"notes": ["This tool's values are printed only as calculated, and are too unsure to count as results. The response to a field didn't converge with the k-points of our usual mesh, nor with those of a finer one.", "Electronic permittivity ε∞, with the ions held: 6.78 in the plane of a and b and 6.64 along c, with a mean of 6.73. Well below the gap and above the vibrations, the mean gives a refractive index of 2.594, and the birefringence is 0.027, with the lower index for a field along c.", "Born charges in e, as means over directions: Ag +1.21 (principal values +1.01, +1.31 and +1.31), Ga +2.74, Se −1.98 (principal values −2.76, −1.77 and −1.39).", "Static permittivity, with the ions free and the cell held: 9.48 in the plane of a and b and 9.54 along c, with a mean of 9.50. Of the 2.77 that the ions add to the mean, 1.08 comes from the vibration at 241 cm⁻¹ (kinetic energy 58% Ga and 42% Se), 0.49 from that at 147 cm⁻¹ (73% Se and 17% Ag) and 0.47 from that at 242 cm⁻¹ (60% Se and 40% Ga). The lowest vibration that adds 0.1 or more is at 82 cm⁻¹ (40% Ag, 33% Ga and 27% Se), and adds 0.13. The polar vibrations' mean frequency, weighted by what each adds and taken over inverse squares, is 167 cm⁻¹. That leaves out those under 82 cm⁻¹, which together add only 0.04.", "Optical vibrations at Γ, without the longitudinal shift, in cm⁻¹: 31* (×2), 57, 57*, 82* (×2), 129* (×2), 147*, 150, 151* (×2), 155, 174, 208, 236, 241* (×2), 242*, 243* (×2). Those marked * are infrared-active. The lowest one's kinetic energy is 67% Ag and 29% Se, and the highest one's 51% Ga and 49% Se. With the field that a long polar wave brings, the highest frequency in any direction is 270 cm⁻¹, and that vibration's kinetic energy is 57% Ga and 43% Se."], "on_the_method": {"caveats": ["This tool's values are printed only as calculated, and are too unsure to count as results."]}}, "run_times": {"this_calculation": ["Our DFT code, PBE0 DFPT Γ-point phonons with their ground state (8 atoms, 32 k-points): 10 min on 16 vCPUs (Intel Xeon).", "Our DFT code, r²SCAN DFPT Γ-point phonons with their ground state (8 atoms, 32 k-points): 6.0 min on 4 vCPUs (AMD EPYC).", "Our DFT code, r²SCAN DFPT Γ-point phonons with their ground state (8 atoms, 5×5×5 k-mesh): 2.2 min on 16 vCPUs (AMD EPYC).", "Our DFT code, PBE0 single point (8 atoms, 36 k-points): 56 s on 16 vCPUs (Intel Xeon).", "Our DFT code, PBE0 DFPT permittivity and Born charges with their ground state (8 atoms, 36 k-points): 6.2 min on 16 vCPUs (AMD EPYC).", "Our DFT code, PBE0 DFPT permittivity and Born charges with their ground state (8 atoms, 6×6×6 k-mesh): 5.4 h on 32 vCPUs (AMD EPYC).", "Our DFT code, r²SCAN DFPT permittivity and Born charges with their ground state (8 atoms, 36 k-points): 81 s on 4 vCPUs (AMD EPYC).", "Our DFT code, r²SCAN DFPT permittivity and Born charges with their ground state, 2 runs (8 atoms): 2.8 min (5×5×5 k-mesh, 10×10×10 k-mesh for the field's response in a reduced basis) and 4.0 min (6×6×6 k-mesh) on 16 vCPUs.", "Together these used 179 vCPU-hours."]}}